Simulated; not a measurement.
{"formula": "Na6BaHg2", "space_group": "P4/mmm", "property": "relaxed structure and formation energy", "method": {"name": "r²SCAN", "program": "our DFT code", "known_error": "On alloys and other crystals with few anions or none in our tests, it missed measured formation enthalpies by 0.05 eV per atom and volumes by 1.5% on average. Its competing phases and elements may have used any of our builds. Put on one zero, their energies agreed within 0.13 meV per atom in nine of ten, but about one magnetic run in fifty ended in another state."}, "notes": ["A learned potential took the relaxation's first steps, and DFT finished it. No distortion of lower symmetry was looked for, except any that an order of spins or orbitals brings, so the crystal may be unstable against one.", "The values with spin–orbit coupling rest on a further run, with no atom moved. All the others leave it out. In our tests on six compounds, our DFT code and VASP differed by 0.01 eV per atom on average in the coupling's effect on the formation energy.", "The hull is built from a list of measured and predicted phases of these elements, in the same method. Most of those were relaxed by a learned potential and then loosely by DFT, which in a few left the potential's cell as it was.", "The states at the Fermi level are averaged over about 0.1 eV.", "A label such as Na1 counts that element's sites, in the structure's order.", "The formation energy is relative to bcc Na, bcc Ba and solid Hg.", "Our list of phases has no other structure of this formula, so none was compared."], "values": {"formation_energy_eV_per_atom": -0.18, "energy_above_hull_meV_per_atom": 19, "cohesive_energy_eV_per_atom": 1.23, "band_gap_eV": 0.0, "states_at_fermi_level_per_eV_per_atom": 0.61, "unenhanced_sommerfeld_coefficient_mJ_per_K2_per_mol_of_atoms": 1.45, "density_g_per_cm3": 3.65, "volume_Å3_per_atom": 34.17, "magnetic_order": "none", "formation_energy_with_spin_orbit_eV_per_atom": -0.2, "band_gap_with_spin_orbit_eV": 0.0, "states_at_fermi_level_with_spin_orbit_per_eV_per_atom": 0.59, "dimensions_of_bonding": 3, "is_polar": false, "nearest_neighbours_Å": {"Hg–Hg": 3.0, "Na–Hg": 3.17, "Na–Na": 3.43, "Ba–Hg": 3.75}, "neighbours": {"Na1": "12 Na (4 at 3.43 and 8 at 3.85 Å) [distorted cuboctahedron]", "Na2": "12 Na (4 at 3.43 and 8 at 3.85 Å) [distorted cuboctahedron]", "Na3": "2 Hg at 3.17 Å, 8 Na (4 at 3.43 and 4 at 3.85 Å) and 2 Ba at 4.29 Å", "Ba": "8 Hg at 3.75 Å and 8 Na at 4.29 Å", "Hg": "1 Hg at 3.00 Å, 4 Na at 3.17 Å and 4 Ba at 3.75 Å"}, "lowest_mixture_of_other_formulas": [{"formula": "Na8Hg3", "space_group": "R-3c", "share_of_atoms": 0.407, "formation_energy_eV_per_atom": -0.164, "structure_is_from": "the Materials Project"}, {"formula": "Na", "share_of_atoms": 0.37}, {"formula": "BaHg", "space_group": "Pm-3m", "share_of_atoms": 0.222, "formation_energy_eV_per_atom": -0.593, "structure_is_from": "the Materials Project"}], "energy_above_that_mixture_meV_per_atom": 19}, "structure": {"cell": {"a": 4.854, "c": 13.052}, "sites": [["Na", "1a", 0, 0, 0], ["Na", "1c", 0.5, 0.5, 0], ["Na", "4i", 0, 0.5, 0.2294], ["Ba", "1b", 0, 0, 0.5], ["Hg", "2h", 0.5, 0.5, 0.3852]], "relaxed_in": "r²SCAN", "before_relaxation": {"source": "a calculated one from the Alexandria database", "space_group": "P4/mmm", "cell": {"a": 4.872, "c": 13.011}, "sites": [["Na", "1a", 0, 0, 0], ["Na", "1c", 0.5, 0.5, 0], ["Na", "4i", 0, 0.5, 0.2238], ["Ba", "1b", 0, 0, 0.5], ["Hg", "2h", 0.5, 0.5, 0.3816]]}}, "notes_on_the_results": {"notes": ["The relaxed crystal is itself among the listed phases, one from Alexandria.", "No moments survive from a start with parallel spins."]}, "run_times": {"relaxation_and_ground_state": ["The learned potential PET-MAD, first guess at the structure, which DFT may not use (9 atoms): 11 s on 4 vCPUs (AMD EPYC).", "Our DFT code, r²SCAN single point, 3 runs (9 atoms): from 11 s (100 k-points, light settings) to 30 s (32 k-points, spin-polarised) on 4 vCPUs (Intel Xeon), summing to 57 s.", "Our DFT code, r²SCAN relaxation (9 atoms, 128 k-points, 7 steps): 39 s on 4 vCPUs (Intel Xeon).", "Our DFT code, r²SCAN relaxation (9 atoms, 300 k-points, 4 steps): 14 s on 16 vCPUs (Intel Xeon).", "Our DFT code, r²SCAN single point with band energies (9 atoms, 144 k-points, bands at 102 k-points): 21 s on 16 vCPUs (Intel Xeon).", "Our DFT code, r²SCAN single point with density of states (9 atoms, 72 k-points, 576-point k-mesh for the density of states): 30 s on 4 vCPUs (Intel Xeon).", "Our DFT code, r²SCAN+SOC single point with density of states (9 atoms, 72 k-points, 576-point k-mesh for the density of states): 31 s on 16 vCPUs (Intel Xeon).", "Together these used 27 vCPU-minutes."]}}